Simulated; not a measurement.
{"formula": "La2MnN4", "space_group": "Pnma", "property": "Bader charges", "method": {"name": "r²SCAN, with Bader's analysis of the density", "program": "our DFT code", "known_error": "In our tests on over 100 crystals, our DFT code's and VASP's mean charges of an element differed by 0.01 e in the median, and by about 0.3 e at most, in perchlorates, where our DFT code's match a calculation with all the electrons."}, "notes": ["Sites are numbered by element in the order of the structure's list, and are given only where an element's atoms differ by 0.05 e or more.", "A Bader charge is not an oxidation state: in a salt it's usually smaller, and in an alloy it also counts how the atoms share the space.", "Our own script averages the atoms' charges, and gives any maximum of the density on a bond between two like atoms of a non-metal or metalloid to those atoms.", "Electrons between the atoms, as in an electride, count as an atom's unless the density has a maximum there.", "The remaining notes are on the crystal's structure and ground state.", "r²SCAN can give a metal moments that are too large, or that the real one lacks, and can choose the wrong order."], "structure": {"cell": {"a": 7.284, "b": 5.519, "c": 9.991}, "sites": [["La", "4c", 0.0115, 0.25, 0.1892], ["La", "4c", 0.347, 0.25, 0.924], ["Mn", "4c", 0.2768, 0.25, 0.5769], ["N", "4c", 0.0101, 0.25, 0.914], ["N", "4c", 0.2001, 0.25, 0.4127], ["N", "8d", 0.1827, 0.5008, 0.6466]], "relaxed_in": "r²SCAN", "starting_structure": "a calculated one from the Alexandria database"}, "values": {"mean_charges_e": {"La": 1.96, "Mn": 1.54, "N": -1.36}, "charges_of_unlike_sites_e": {"N1": -1.34, "N2": -1.41, "N3": -1.35}, "mean_basin_volumes_Å3": {"La": 18.7, "Mn": 7.5, "N": 13.9}}, "ground_state": {"method": "r²SCAN", "program": "our DFT code", "energy_above_hull_meV_per_atom": 0, "magnetic_order": "ferromagnetic"}, "notes_on_the_results": {"notes": ["The remaining notes are on the crystal's structure and ground state.", "The ground state's Fermi level lies about 0.8 eV above a gap of about 0.4 eV, with 4 electrons between them for every 28 atoms."]}, "run_times": {"this_property": ["Our DFT code, r²SCAN single point with Bader charges (28 atoms, 224 k-points, spin-polarised): 83 s on 16 vCPUs (AMD EPYC)."]}}